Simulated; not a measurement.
{"formula": "ZrTiO4", "space_group": "P1", "property": "Seebeck coefficient against doping and temperature", "of": {"carriers": "electrons"}, "method": {"name": "Boltzmann equation at a constant relaxation time, on HSE06's bands with spin–orbit coupling, as our own script fitted them to its levels and r²SCAN's", "program": "The DFT code and BoltzTraP2 26.3.1", "known_error": "In our only tests with gaps over 1 eV in r²SCAN, on three oxides and TiCoSb, whose gaps reach 2.2 eV, it fell short of all 14 measured coefficients, typically by a third. Our checks add no k-points between the lines that a note describes, so a value can occasionally be off by several times what they show, above all where many bands cross near an edge, as in a supercell."}, "notes": ["Each mass is that of one parabolic band with as many electrons and the same conductivity or Seebeck coefficient.", "While one sign of carrier conducts, the coefficient depends on how the relaxation time changes with energy, and not on its length. The second set of values has scattering in proportion to the density of states, which in doped crystals missed measurements by more, nearly always falling short, and sometimes had the wrong sign.", "Doping only moves the Fermi level in the static crystal's bands, which is crude at 10²¹ per cm³. Phonon drag and polarons are left out, and whether the crystal can be so doped or so heated isn't calculated.", "The remaining notes are on the crystal's structure and ground state.", "In a wide-gap oxide of Ti, V, Nb, Ta, Mo or W, the gap in r²SCAN is typically 0 to 15% below the measured edge of absorption, by our tests."], "caution": "Some of these results are doubtful; see the notes after them.", "structure": {"cell": {"a": 4.911, "b": 5.388, "c": 10.003, "alpha": 94.71, "beta": 92.35, "gamma": 91.24}, "sites": [["Zr", "1a", 0, 0, 0], ["Zr", "1a", 0.0195, 0.0175, 0.5007], ["Zr", "1a", 0.4355, 0.5023, 0.0041], ["Zr", "1a", 0.9476, 0.5771, 0.7197], ["Ti", "1a", 0.4733, 0.4774, 0.4781], ["Ti", "1a", 0.4937, 0.1166, 0.7422], ["Ti", "1a", 0.521, 0.0763, 0.2339], ["Ti", "1a", 0.9761, 0.5894, 0.2366], ["O", "1a", 0.1769, 0.6933, 0.8917], ["O", "1a", 0.177, 0.332, 0.1395], ["O", "1a", 0.2146, 0.665, 0.3951], ["O", "1a", 0.2295, 0.8802, 0.6532], ["O", "1a", 0.237, 0.3634, 0.6153], ["O", "1a", 0.2344, 0.1975, 0.8783], ["O", "1a", 0.2722, 0.8297, 0.145], ["O", "1a", 0.3112, 0.1639, 0.3842], ["O", "1a", 0.6568, 0.1758, 0.0735], ["O", "1a", 0.6657, 0.4201, 0.8334], ["O", "1a", 0.7102, 0.411, 0.3192], ["O", "1a", 0.7238, 0.2316, 0.594], ["O", "1a", 0.7392, 0.7099, 0.556], ["O", "1a", 0.7397, 0.9183, 0.8191], ["O", "1a", 0.7855, 0.6845, 0.081], ["O", "1a", 0.7993, 0.9164, 0.3145]], "relaxed_in": "r²SCAN", "starting_structure": "a calculated one from the Alexandria database"}, "values": {"net_doping_per_cm3": [1e+18, 1e+19, 1e+20, 1e+21], "seebeck_coefficient_microvolt_per_K": {"300 K": [-729, -531, -332, -125], "600 K": [-770, -572, -373, -172], "900 K": [-802, -604, -406, -207]}, "seebeck_coefficient_with_scattering_by_density_of_states_microvolt_per_K": {"300 K": [-746, -548, -349, -139], "600 K": [-766, -568, -369, -162], "900 K": [-788, -589, -390, -188]}, "seebeck_coefficient_by_axis_microvolt_per_K": {"best conducting": {"300 K": [-729, -531, -331, -123], "600 K": [-761, -563, -364, -160], "900 K": [-787, -588, -390, -189]}, "second": {"300 K": [-743, -545, -349, -189], "600 K": [-898, -699, -502, -309], "900 K": [-916, -717, -518, -316]}, "third": {"300 K": [null, null, null, null], "600 K": [null, null, null, null], "900 K": [null, null, null, null]}}, "conductivity_over_relaxation_time_1e18_per_ohm_m_s": {"300 K": [0.0044, 0.044, 0.43, 4.0], "600 K": [0.0034, 0.034, 0.34, 3.1], "900 K": [0.0027, 0.027, 0.26, 2.4]}, "conductivity_over_relaxation_time_by_axis_1e18_per_ohm_m_s": {"best conducting": {"300 K": [0.013, 0.13, 1.2, 12], "600 K": [0.0094, 0.094, 0.93, 8.4], "900 K": [0.007, 0.07, 0.69, 6.2]}, "second": {"300 K": [0.00044, 0.0044, 0.043, 0.39], "600 K": [0.00066, 0.0066, 0.066, 0.74], "900 K": [0.00093, 0.0093, 0.094, 1.0]}, "third": {"300 K": [null, null, null, null], "600 K": [null, null, null, null], "900 K": [null, null, null, null]}}, "fermi_level_above_the_conduction_band_bottom_eV": {"300 K": [-0.17, -0.11, -0.05, 0.03], "600 K": [-0.38, -0.26, -0.14, -0.01], "900 K": [-0.61, -0.43, -0.25, -0.05]}, "conductivity_mass_in_electron_masses": {"300 K": [6.4, 6.4, 6.5, 7.0], "600 K": [8.3, 8.3, 8.4, 9.2], "900 K": [11, 11, 11, 12]}, "seebeck_mass_in_electron_masses": {"300 K": [6.2, 6.2, 6.1, 4.8], "600 K": [4.3, 4.3, 4.2, 3.7], "900 K": [3.6, 3.6, 3.6, 3.4]}, "highest_power_factor_over_relaxation_time_1e10_W_per_m_K2_s": {"300 K": 7.5, "600 K": 9.2, "900 K": 10}, "doping_at_that_power_factor_per_cm3": {"300 K": 5e+20, "600 K": 8e+20, "900 K": 1e+21}, "seebeck_coefficient_at_that_power_factor_microvolt_per_K": {"300 K": -189, "600 K": -192, "900 K": -207}, "gap_of_these_bands_eV": 4.41}, "ground_state": {"method": "r²SCAN", "program": "dft", "energy_above_hull_meV_per_atom": 21, "magnetic_order": "none"}, "notes_on_the_results": {"notes": ["The electrons are so heavy that they may hop rather than move in bands, which the calculation assumes.", "The bands are r²SCAN's, corrected by a fit to HSE06's own levels at 40 k-points. Near the edges the fit misses a point that is left out of it by about 3 meV, on average.", "The bands have a gap of 4.41 eV, against a gap of 3.18 eV in r²SCAN with spin–orbit coupling.", "Within 0.3 eV of their bottom, the conduction bands have minima at Γ (one valley), at a point near k = (0.15, 0.04, −0.47) (2 valleys, 0.15 eV higher) and at the zone-boundary point k = (0.5, −0.5, 0.5) (one valley, 0.26 eV higher). Here k is in the reciprocal axes of the conventional cell. Valleys with a barrier of under 15 meV between them count as one. Where two bands cross, the interpolation can make the crossing look like a valley.", "The sums count the calculated bands' states within 1.2 eV of the band edges, with BoltzTraP2's limit on the Fermi function's argument (fd._FD_XMAX) set to 60. For the second set, our script finds the mean squared velocity at each energy in bins of 0.005 meV, on up to eight randomly shifted k-meshes.", "BoltzTraP2 interpolated the bands from 626 k-points that symmetry leaves distinct, and misses further points near the edges by about 1 meV. The crystal's lattice planes lie up to 10.0 Å apart, so each k-point near a band edge was put on a line of 12 across the zone, at right angles to those planes. As a check, the sums were repeated with lines of half as many, and with a Fourier series that is smoother from one line to the next, each time with other random shifts. That changes the given tables of Seebeck coefficients and conductivities by 2% or less, with a coefficient's size taken as at least 86 μV/K and at most 500. The values along an axis are null wherever it conducts under 2% as well as the best, since the fit's errors of a few meV can exceed the bands' own dispersion along it.", "The values without an axis are for grains of all orientations side by side. In so low a symmetry the axes are the conductivity's principal ones, which are found anew at each doping and temperature. It can conduct under 5% as well along the second and along the third as it does at best, so the coefficient there is of little use.", "The highest power factor is sought among the dopings of 10¹⁷ to 10²¹ per cm³ that give the coefficient the carriers' own sign, and leave the Fermi level within 0.5 eV of the gap. At 900 K it is still rising at one of those limits.", "The remaining notes are on the crystal's structure and ground state.", "Another structure of this formula, one from Alexandria in space group P2/c, lies 17 meV per atom below the crystal."]}, "run_times": {"this_property": ["r²SCAN+SOC single point with band energies, 5 runs (24 atoms, 40 k-points): from 29 s (bands at 10 k-points) to 2.2 min (bands at 76 k-points) on 16 vCPUs (Intel Xeon), summing to 6.7 min.", "Gaussian-process model of a hybrid's correction to the bands, 3 runs: 2 to 4 s each on 4 vCPUs (Intel Xeon), summing to 10 s.", "HSE06+SOC single point with band energies, 4 runs (24 atoms, 18 k-points, light settings): from 2.0 min to 2.9 min (both of those: bands at 6 k-points) on 32 vCPUs (Intel Xeon), summing to 9.8 min.", "r²SCAN+SOC single point with band energies, 6 runs (24 atoms, 40 k-points): from 66 s to 2.4 min (both of those: bands at 70 k-points) on 16 vCPUs (Intel Xeon), summing to 9.3 min.", "BoltzTraP2, band interpolation and Boltzmann transport, 3 runs (24 atoms, 46 bands): from 48 s (314 irreducible k-points) to 69 s (626 irreducible k-points) on 4 vCPUs (AMD EPYC), summing to 2.8 min.", "BoltzTraP2, band interpolation and search for valleys (24 atoms, 46 bands, 210 irreducible k-points): 3 s on 4 vCPUs (AMD EPYC).", "Together these used 9.7 vCPU-hours."]}}